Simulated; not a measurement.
{"material": "Ge/Si₀.₇₁₈₇₅Ge₀.₁₈₇₅Sn₀.₀₉₃₇₅ on Ge(001)", "family": "junctions of silicon, germanium and tin", "design": {"substrate": "Ge", "face": "001", "first": "Ge", "second": "Si0.71875Ge0.1875Sn0.09375"}, "junction": "Ge/Si₀.₇₁₈₇₅Ge₀.₁₈₇₅Sn₀.₀₉₃₇₅ on Ge(001)", "substrate": "Ge", "face": "001", "method": "VASP 6.6.1, with our DFT code for larger cells. Each layer is strained to the substrate's lattice and relaxed in r²SCAN+rVV10. Its band edges are HSE06's, plus the shift that spin–orbit coupling gives the valence edge in r²SCAN. A superlattice of the two, relaxed in r²SCAN, lines them up. An alloy's conduction edge is the centre of its lowest unfolded valley. An alloy's valence edge comes from the centre of its cell's three top levels, split again by the standard three-band formula, with its parents' calculated splitting under this strain and the cell's own strength of spin–orbit coupling. For the second layer, our DFT code then relaxed the small cell and several random ones of 256 atoms in r²SCAN+rVV10, under the same strain, and calculated their levels in HSE06. The random cells' mean edges take the place of the small cell's. They are lined up with that cell by the mean potential at their atoms. The two programs' energies are matched at the small cell's highest filled and lowest empty levels, and our DFT code's unfolded weights are scaled to match VASP's in the small cell. The superlattice, the spin–orbit shift and the structures that are shown are the small cell's. In each random cell, the top levels that the strain leaves within 0.1 eV of the highest are averaged and split again, and a valley's centre leaves out levels over 1 eV above its median.", "check_against_measurements": {"summary": "Against 19 measured junctions on (001), the barrier for holes missed by 0.10 eV on average, which passed narrowly. Most were measured by only one laboratory each, 17 have pure silicon as one side, and only three differ in tin, by up to 10%. The four barriers for electrons all join silicon to alloys with at most 35% germanium, so those in germanium-rich or tin alloys are unchecked, as are junctions of germanium with its tin alloys, the (110) face and the gaps.", "properties": {"barrier for holes": {"bar": "met", "least_change_taken_as_resolved": "0.2 eV"}, "barrier for electrons": {"bar": "missed, with only four measured junctions against the six needed, though those were 0.05 eV off on average", "least_change_taken_as_resolved": "0.2 eV"}}}, "limits": "The atoms are at rest and the interfaces abrupt. Each layer is taken as coherent and uniform, whether or not it could be grown so. This method's gaps are mostly too small, by up to about 0.3 eV in cubic III–V compounds, 0.5 in cubic II–VI ones and 0.9 in ZnO, so it can close a narrow gap that is really open. The random cells' standard errors are only from the scatter between them, and their edges aren't known to have converged with their size. A widely spread valley's centre is only a rough stand-in for a band edge, since real states lie below it. It depends a little on how the two programs' energies are matched, and on how far up its levels are counted. Alloys of very unlike anions can have partly localised states above their valence edge. The check against measurements was made without the larger cells, so it doesn't test that step.", "definition": "A barrier is the step in energy that a carrier meets in passing from the first layer into the second, as the mean of the superlattice's two interfaces. For electrons it is the second layer's conduction edge less the first's, and for holes the first layer's valence edge less the second's.", "barriers_eV": {"HSE06": {"electrons": -0.361, "holes": 0.307}, "HSE06 with spin–orbit coupling": {"electrons": -0.361, "holes": 0.373}}, "alignment_as_calculated": "of type II, with electrons in the second layer and holes in the first, whose edges lie 0.35 eV apart", "first_layer": {"material": "Ge", "cell": "four atoms", "unstrained_a_by_Vegards_law_A": 5.65, "mean_strain_in_plane_percent": 0.0, "strain_along_growth_axis_percent": 0.0, "mean_tensile_stress_in_plane_GPa": -0.0, "mean_bond_lengths_A": {"Ge–Ge": 2.447}, "band_gap_eV": {"HSE06": 0.812, "HSE06 with spin–orbit coupling": 0.716}, "HSE06_valleys_above_conduction_edge_eV": {"L": [-0.0, -0.0, 0.0, 0.0], "Γ": [0.09], "Δ": [0.24, 0.24, 0.24], "X": [0.44, 0.44, 0.44]}, "r2SCAN_splitting_of_top_two_valence_bands_eV": 0.0, "structure_before_relaxing": {"cell_A": [[3.995, 0.0, 0.0], [0.0, 3.995, 0.0], [0.0, 0.0, 5.65]], "symbols": ["Ge", "Ge", "Ge", "Ge"], "positions_A": [[0.0, 0.0, 0.706], [1.998, 0.0, 2.119], [1.998, 1.998, 3.531], [0.0, 1.998, 4.944]]}, "structure_after_relaxing": {"cell_A": [[3.995, 0.0, 0.0], [0.0, 3.995, 0.0], [0.0, 0.0, 5.65]], "symbols": ["Ge", "Ge", "Ge", "Ge"], "positions_A": [[0.0, 0.0, 0.706], [1.998, 0.0, 2.119], [1.998, 1.998, 3.531], [0.0, 1.998, 4.944]]}}, "second_layer": {"material": "Si0.71875Ge0.1875Sn0.09375", "cell": "one special quasirandom structure of 32 atoms, and 4 random cells of 256 for its edges", "unstrained_a_by_Vegards_law_A": 5.576, "mean_strain_in_plane_percent": 1.33, "strain_along_growth_axis_percent": -1.24, "mean_tensile_stress_in_plane_GPa": 2.2, "mean_bond_lengths_A": {"Ge–Ge": 2.465, "Ge–Sn": 2.589, "Si–Ge": 2.423, "Si–Si": 2.384, "Si–Sn": 2.539, "Sn–Sn": 2.707}, "band_gap_eV": {"HSE06": 0.758, "HSE06 with spin–orbit coupling": 0.728}, "standard_errors_of_the_random_cells_mean_eV": {"valence_edge": 0.002, "conduction_edge": 0.002, "gap": 0.001}, "HSE06_valleys_above_conduction_edge_eV": {"Δ": [0.22, 0.22, 0.0], "X": [0.33, 0.33, 0.15], "L": [0.64, 0.64, 0.64, 0.64], "Γ": [1.7]}, "splitting_of_top_two_valence_bands_from_its_parents_under_this_strain_eV": 0.136, "small_cells_own_highest_level_above_the_valence_edge_eV": -0.0, "structure_before_relaxing": {"cell_A": [[7.99, 0.0, 0.0], [0.0, 7.99, 0.0], [0.0, 0.0, 11.015]], "symbols": ["Si", "Ge", "Si", "Si", "Si", "Si", "Si", "Sn", "Sn", "Si", "Si", "Si", "Si", "Sn", "Ge", "Si", "Si", "Si", "Si", "Si", "Si", "Si", "Si", "Ge", "Si", "Ge", "Ge", "Si", "Si", "Si", "Si", "Ge"], "positions_A": [[0.0, 0.0, 0.688], [1.998, 0.0, 2.065], [1.998, 1.998, 3.442], [0.0, 1.998, 4.819], [0.0, 0.0, 6.196], [1.998, 0.0, 7.573], [1.998, 1.998, 8.949], [0.0, 1.998, 10.326], [0.0, 3.995, 0.688], [1.998, 3.995, 2.065], [1.998, 5.993, 3.442], [0.0, 5.993, 4.819], [0.0, 3.995, 6.196], [1.998, 3.995, 7.573], [1.998, 5.993, 8.949], [0.0, 5.993, 10.326], [3.995, 0.0, 0.688], [5.993, 0.0, 2.065], [5.993, 1.998, 3.442], [3.995, 1.998, 4.819], [3.995, 0.0, 6.196], [5.993, 0.0, 7.573], [5.993, 1.998, 8.949], [3.995, 1.998, 10.326], [3.995, 3.995, 0.688], [5.993, 3.995, 2.065], [5.993, 5.993, 3.442], [3.995, 5.993, 4.819], [3.995, 3.995, 6.196], [5.993, 3.995, 7.573], [5.993, 5.993, 8.949], [3.995, 5.993, 10.326]]}, "structure_after_relaxing": {"cell_A": [[7.99, 0.0, 0.0], [0.0, 7.99, 0.0], [0.0, 0.0, 11.013]], "symbols": ["Si", "Ge", "Si", "Si", "Si", "Si", "Si", "Sn", "Sn", "Si", "Si", "Si", "Si", "Sn", "Ge", "Si", "Si", "Si", "Si", "Si", "Si", "Si", "Si", "Ge", "Si", "Ge", "Ge", "Si", "Si", "Si", "Si", "Ge"], "positions_A": [[-0.048, -0.098, 0.79], [2.011, -0.024, 2.107], [2.016, 2.001, 3.497], [-0.022, 1.982, 4.797], [0.002, 0.008, 6.186], [2.032, 0.009, 7.494], [2.12, 1.859, 8.896], [-0.018, 1.872, 10.23], [0.031, 4.096, 0.758], [2.126, 4.004, 2.201], [2.033, 5.978, 3.522], [0.005, 6.005, 4.825], [-0.121, 3.988, 6.096], [2.004, 3.994, 7.526], [1.984, 6.138, 8.996], [-0.054, 6.133, 10.272], [4.041, 0.002, 0.737], [5.979, 0.007, 2.09], [5.977, 1.933, 3.471], [4.018, 1.958, 4.824], [3.994, -0.018, 6.171], [5.959, -0.008, 7.504], [5.882, 1.993, 8.791], [4.02, 1.974, 10.339], [3.974, 3.989, 0.72], [5.875, 3.974, 2.179], [5.961, 6.051, 3.493], [3.99, 6.022, 4.846], [4.108, 4.007, 6.079], [5.975, 4.02, 7.52], [5.992, 6.021, 8.893], [4.036, 6.013, 10.368]]}}, "superlattice_before_relaxing": {"cell_A": [[7.99, 0.0, 0.0], [0.0, 7.99, 0.0], [0.0, 0.0, 33.47]], "symbols": ["Ge", "Ge", "Ge", "Ge", "Ge", "Ge", "Ge", "Ge", "Ge", "Ge", "Ge", "Ge", "Ge", "Ge", "Ge", "Ge", "Ge", "Ge", "Ge", "Ge", "Ge", "Ge", "Ge", "Ge", "Ge", "Ge", "Ge", "Ge", "Ge", "Ge", "Ge", "Ge", "Ge", "Ge", "Ge", "Ge", "Ge", "Ge", "Ge", "Ge", "Ge", "Ge", "Ge", "Ge", "Ge", "Ge", "Ge", "Ge", "Si", "Ge", "Si", "Si", "Si", "Si", "Si", "Sn", "Sn", "Si", "Si", "Si", "Si", "Sn", "Ge", "Si", "Si", "Si", "Si", "Si", "Si", "Si", "Si", "Ge", "Si", "Ge", "Ge", "Si", "Si", "Si", "Si", "Ge", "Si", "Ge", "Si", "Si", "Sn", "Si", "Si", "Si", "Si", "Si", "Si", "Si", "Si", "Ge", "Ge", "Si"], "positions_A": [[7.99, 7.99, 0.706], [1.998, 7.99, 2.119], [1.998, 1.998, 3.531], [7.99, 1.998, 4.944], [7.99, 7.99, 6.356], [1.998, 7.99, 7.769], [1.998, 1.998, 9.181], [7.99, 1.998, 10.594], [7.99, 7.99, 12.006], [1.998, 7.99, 13.419], [1.998, 1.998, 14.831], [7.99, 1.998, 16.244], [7.99, 3.995, 0.706], [1.998, 3.995, 2.119], [1.998, 5.993, 3.531], [7.99, 5.993, 4.944], [7.99, 3.995, 6.356], [1.998, 3.995, 7.769], [1.998, 5.993, 9.181], [7.99, 5.993, 10.594], [7.99, 3.995, 12.006], [1.998, 3.995, 13.419], [1.998, 5.993, 14.831], [7.99, 5.993, 16.244], [3.995, 7.99, 0.706], [5.993, 7.99, 2.119], [5.993, 1.998, 3.531], [3.995, 1.998, 4.944], [3.995, 7.99, 6.356], [5.993, 7.99, 7.769], [5.993, 1.998, 9.181], [3.995, 1.998, 10.594], [3.995, 7.99, 12.006], [5.993, 7.99, 13.419], [5.993, 1.998, 14.831], [3.995, 1.998, 16.244], [3.995, 3.995, 0.706], [5.993, 3.995, 2.119], [5.993, 5.993, 3.531], [3.995, 5.993, 4.944], [3.995, 3.995, 6.356], [5.993, 3.995, 7.769], [5.993, 5.993, 9.181], [3.995, 5.993, 10.594], [3.995, 3.995, 12.006], [5.993, 3.995, 13.419], [5.993, 5.993, 14.831], [3.995, 5.993, 16.244], [7.943, 7.892, 17.74], [2.011, 7.966, 19.057], [2.016, 2.001, 20.447], [7.968, 1.982, 21.747], [0.002, 0.008, 23.136], [2.032, 0.009, 24.444], [2.12, 1.859, 25.846], [7.972, 1.872, 27.18], [0.031, 4.096, 17.708], [2.126, 4.004, 19.151], [2.033, 5.978, 20.472], [0.005, 6.005, 21.775], [7.869, 3.988, 23.046], [2.004, 3.994, 24.476], [1.984, 6.138, 25.946], [7.936, 6.133, 27.222], [4.041, 0.002, 17.687], [5.979, 0.007, 19.04], [5.977, 1.933, 20.421], [4.018, 1.958, 21.774], [3.994, 7.972, 23.121], [5.959, 7.982, 24.454], [5.882, 1.993, 25.741], [4.02, 1.974, 27.289], [3.974, 3.989, 17.67], [5.875, 3.974, 19.129], [5.961, 6.051, 20.443], [3.99, 6.022, 21.796], [4.108, 4.007, 23.029], [5.975, 4.02, 24.47], [5.992, 6.021, 25.843], [4.036, 6.013, 27.318], [7.943, 7.892, 28.754], [2.011, 7.966, 30.07], [2.016, 2.001, 31.461], [7.968, 1.982, 32.76], [0.031, 4.096, 28.721], [2.126, 4.004, 30.164], [2.033, 5.978, 31.486], [0.005, 6.005, 32.789], [4.041, 0.002, 28.7], [5.979, 0.007, 30.053], [5.977, 1.933, 31.434], [4.018, 1.958, 32.787], [3.974, 3.989, 28.684], [5.875, 3.974, 30.142], [5.961, 6.051, 31.457], [3.99, 6.022, 32.81]]}, "superlattice_after_relaxing": {"cell_A": [[7.99, 0.0, 0.0], [0.0, 7.99, 0.0], [0.0, 0.0, 33.47]], "symbols": ["Ge", "Ge", "Ge", "Ge", "Ge", "Ge", "Ge", "Ge", "Ge", "Ge", "Ge", "Ge", "Ge", "Ge", "Ge", "Ge", "Ge", "Ge", "Ge", "Ge", "Ge", "Ge", "Ge", "Ge", "Ge", "Ge", "Ge", "Ge", "Ge", "Ge", "Ge", "Ge", "Ge", "Ge", "Ge", "Ge", "Ge", "Ge", "Ge", "Ge", "Ge", "Ge", "Ge", "Ge", "Ge", "Ge", "Ge", "Ge", "Si", "Ge", "Si", "Si", "Si", "Si", "Si", "Sn", "Sn", "Si", "Si", "Si", "Si", "Sn", "Ge", "Si", "Si", "Si", "Si", "Si", "Si", "Si", "Si", "Ge", "Si", "Ge", "Ge", "Si", "Si", "Si", "Si", "Ge", "Si", "Ge", "Si", "Si", "Sn", "Si", "Si", "Si", "Si", "Si", "Si", "Si", "Si", "Ge", "Ge", "Si"], "positions_A": [[8.01, 7.987, 0.645], [1.983, 7.995, 2.118], [1.989, 1.995, 3.531], [7.987, 1.995, 4.944], [7.99, 7.982, 6.351], [1.998, 7.987, 7.769], [1.992, 2.001, 9.184], [7.988, 1.999, 10.615], [7.983, 7.99, 12.038], [2.033, 7.989, 13.403], [2.023, 1.973, 14.837], [7.999, 1.888, 16.203], [8.0, 3.979, 0.653], [1.996, 3.975, 2.095], [1.994, 5.981, 3.508], [7.991, 5.985, 4.928], [7.989, 3.995, 6.349], [1.995, 3.995, 7.761], [1.993, 5.987, 9.186], [7.987, 5.993, 10.614], [7.987, 3.998, 12.04], [1.997, 4.001, 13.46], [2.02, 6.022, 14.855], [7.991, 6.114, 16.224], [3.984, 7.998, 0.722], [6.014, 7.987, 2.088], [6.005, 1.99, 3.51], [4.002, 1.991, 4.928], [3.997, 7.984, 6.348], [5.993, 7.987, 7.771], [5.997, 2.003, 9.183], [3.995, 2.014, 10.591], [3.999, 7.992, 11.971], [5.953, 7.992, 13.427], [5.959, 1.983, 14.864], [3.976, 2.004, 16.331], [3.993, 3.969, 0.672], [6.001, 3.981, 2.083], [6.001, 5.985, 3.499], [3.999, 5.988, 4.92], [3.999, 3.992, 6.345], [5.996, 3.995, 7.763], [5.996, 5.986, 9.185], [3.996, 5.98, 10.591], [3.993, 3.998, 12.034], [5.987, 3.999, 13.464], [5.96, 6.012, 14.869], [3.983, 5.996, 16.344], [7.978, 8.006, 17.673], [1.991, 8.001, 19.074], [2.016, 2.01, 20.484], [7.961, 1.983, 21.759], [-0.001, 0.011, 23.144], [2.033, 0.007, 24.444], [2.119, 1.859, 25.845], [7.968, 1.87, 27.185], [0.032, 3.992, 17.69], [2.104, 3.996, 19.179], [2.007, 5.991, 20.466], [0.0, 6.016, 21.783], [7.864, 3.994, 23.047], [2.007, 3.999, 24.472], [1.984, 6.141, 25.952], [7.933, 6.134, 27.226], [4.0, 0.011, 17.697], [5.993, 0.038, 18.99], [5.973, 1.932, 20.423], [4.023, 1.96, 21.788], [3.997, 7.968, 23.119], [5.959, 7.981, 24.456], [5.882, 1.996, 25.735], [4.026, 1.97, 27.284], [3.958, 3.994, 17.726], [5.885, 3.97, 19.136], [5.986, 6.074, 20.41], [3.995, 6.036, 21.761], [4.114, 4.023, 23.017], [5.973, 4.027, 24.468], [5.994, 6.022, 25.843], [4.043, 6.014, 27.317], [7.931, 7.887, 28.765], [2.018, 7.96, 30.051], [2.024, 1.993, 31.427], [8.003, 1.993, 32.735], [0.034, 4.099, 28.725], [2.141, 4.004, 30.15], [2.052, 5.977, 31.471], [0.037, 5.977, 32.762], [4.055, 0.0, 28.704], [5.976, -0.003, 30.095], [5.978, 1.951, 31.457], [3.993, 1.96, 32.78], [3.98, 3.986, 28.67], [5.87, 3.969, 30.138], [5.95, 6.017, 31.496], [3.967, 6.009, 32.855]]}, "run_times": ["r²SCAN+rVV10 relaxation of the 32-atom cell in our DFT code (32 atoms): 15 s on 16 vCPUs (AMD EPYC).", "HSE06 levels of the 32-atom cell in our DFT code (32 atoms): 18 s on 16 vCPUs (Intel Xeon).", "r²SCAN+rVV10 relaxation of a random cell of 256 atoms in our DFT code, 4 runs (256 atoms): 98 to 199 s each on 32 vCPUs (AMD EPYC, Intel Xeon).", "HSE06 levels of a random cell of 256 atoms in our DFT code, 4 runs (256 atoms): 15 to 20 s each on one H200."]}